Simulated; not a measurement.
{"formula": "KThSb2Se6", "space_group": "P2_1/c", "property": "band gap", "method": {"name": "HSE06, without phonons or spin–orbit coupling, but for the values that name the coupling", "program": "dft", "known_error": "In our tests on 150 semiconductors to which it gave 1 to 4 eV, HSE06 missed the measured gap by 0.3 eV on average, and was up to about 1 eV too narrow in ionic ones."}, "notes": ["HSE06's band edges were sought on its k-mesh, at points where the ground state's bands lie at or near their edges, and where its own levels pointed to a narrower gap. So a place that symmetry doesn't fix is usually taken from those bands, and is only rough.", "The change that spin–orbit coupling makes to the gap is from HSE06 made self-consistent with it.", "Coordinates of k are in the reciprocal axes of the conventional cell."], "structure": {"cell": {"a": 4.276, "b": 15.122, "c": 17.005, "beta": 92.5}, "sites": [["K", "4e", 0.2363, 0.2135, 0.327], ["Th", "4e", 0.1993, 0.129, 0.5914], ["Sb", "4e", 0.2252, 0.6259, 0.4744], ["Sb", "4e", 0.2504, 0.5247, 0.7026], ["Se", "4e", 0.1636, 0.5319, 0.1988], ["Se", "4e", 0.18, 0.0831, 0.9079], ["Se", "4e", 0.2287, 0.1708, 0.1274], ["Se", "4e", 0.2877, 0.6725, 0.7873], ["Se", "4e", 0.2881, 0.7067, 0.0171], ["Se", "4e", 0.32, 0.014, 0.4409]], "relaxed_in": "r²SCAN+rVV10", "starting_structure": "a calculated one from the Materials Project"}, "values": {"band_gap_eV": 1.12, "gap_type": "indirect", "valence_top_at": "near k = (0.46, 0.04, −0.17)", "conduction_bottom_at": "zone-boundary point k = (0, 0.5, 0.5)", "least_direct_gap_eV": 1.51, "least_direct_gap_at": "near k = (0.45, 0.02, −0.26)", "band_gap_with_spin_orbit_eV": 1.09, "least_direct_gap_with_spin_orbit_eV": 1.47}, "ground_state": {"method": "r²SCAN+rVV10", "program": "dft", "energy_above_hull_meV_per_atom": 0, "band_gap_eV": 0.83, "band_gap_with_spin_orbit_eV": 0.8, "magnetic_order": "none"}, "run_times": {"this_property": ["HSE06 single point with band energies, 2 runs (40 atoms): 47 s (4 k-points, bands at 4 k-points) and 2.4 min (6 k-points, bands at 9 k-points) on 32 vCPUs.", "HSE06+SOC single point with band energies (40 atoms, 4 k-points, bands at 4 k-points): 8.0 min on 32 vCPUs (AMD EPYC).", "Together these used 5.9 vCPU-hours."]}}